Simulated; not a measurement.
{"formula": "ScZr2Fe3", "space_group": "P4/mmm", "property": "magnetic ground state among collinear orders", "method": {"name": "r²SCAN", "program": "dft", "known_error": "On metals of V to Ni other than oxides and halides in our tests, it told rightly whether a magnet has a net moment or is an antiferromagnet in 82 of 96, made strong magnets' net moments 14% too large on average, and gave moments to 13 of 22 that have no magnetic order. Its competing phases and elements may have used any of our builds. Put on one zero, their energies agreed within 0.13 meV per atom in nine of ten, but about one magnetic run in fifty ended in another state."}, "notes": ["The moments are spins alone, and a site's is that within a sphere whose radius is about 0.4 of its atom's shortest bond.", "A label such as Fe1 counts that element's sites, in the structure's order.", "r²SCAN puts the magnetic metals Cr, Fe and Co too low in energy beside many of their compounds, so one that has been made can seem unstable, most of all where that element is among its competing phases.", "Plain r²SCAN's moments in the antiferromagnetic metals that we tested were about right where the measured ones are large, but 1 to 2 μB too high where those are about 2 μB or less. Plain r²SCAN also gives moments, small or large, to many metals that have no magnetic order."], "caution": "Some of these results are doubtful; see the notes after them.", "values": {"magnetic_order": "antiferromagnetic", "kind_of_order_is_decided_in_this_method": true, "net_moment_μB_per_formula_unit": 0.0, "site_moments_μB": {"Zr": [0.06, -0.06], "Fe1": [1.62, -1.62], "Fe2": [2.02, -2.02]}, "list_of_orders": [{"order": "parallel spins on Fe1 and Fe2 with Sc and Zr opposed (2.3 μB on Fe)", "energy_meV_per_magnetic_atom": 0}, {"order": "the ground state's order (spins opposed in all of the Fe1–Fe2 pairs at 3.13 Å, none of the Fe1–Fe1 pairs at 3.25 Å and all of the Fe2–Fe2 pairs at 3.34 Å)", "energy_meV_per_magnetic_atom": 5.7}, {"order": "spins opposed in none of the Fe1–Fe2 pairs at 3.13 Å, half of the Fe1–Fe1 pairs at 3.25 Å and none of the Fe2–Fe2 pairs at 3.34 Å", "energy_meV_per_magnetic_atom": 9.5}]}, "structure": {"cell": {"a": 3.204, "c": 9.555}, "sites": [["Sc", "1a", 0, 0, 0], ["Zr", "2g", 0, 0, 0.3337], ["Fe", "1d", 0.5, 0.5, 0.5], ["Fe", "2h", 0.5, 0.5, 0.1733]], "relaxed_in": "r²SCAN", "starting_structure": "a guess, made by putting other elements into a known structure and scaling its cell"}, "ground_state": {"method": "r²SCAN", "program": "dft", "energy_above_hull_meV_per_atom": 187}, "notes_on_the_results": {"notes": ["By their coarse meshes of k-points, the list's energies can be several meV off.", "Spins are opposed in all of the Fe1–Fe2 pairs at 3.12 Å and in none of the Fe1–Fe1 pairs at 3.20 Å. The spins form alternating (001) layers, 3.1 to 3.3 Å apart.", "This is the lowest state found from 20 collinear starts. The list's distances and energies, per Fe, are from rougher runs with fewer k-points, on the structure relaxed from parallel spins. With the two compared states relaxed and with the full k-points, this state lies 4.1 meV per Fe below the state whose large Fe spins are parallel. The list leaves out further states, from +16.2 up."]}}